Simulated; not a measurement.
{"formula": "Tl2PtI4Br2", "space_group": "C2/m", "property": "Bader charges", "method": {"name": "r²SCAN+rVV10, with Bader's analysis of the density", "program": "our DFT code", "known_error": "In our tests on over 100 crystals, our DFT code's and VASP's mean charges of an element differed by 0.01 e in the median, and by about 0.3 e at most, in perchlorates, where our DFT code's match a calculation with all the electrons."}, "notes": ["A Bader charge is not an oxidation state: in a salt it's usually smaller, and in an alloy it also counts how the atoms share the space.", "Our own script averages the atoms' charges, and gives any maximum of the density on a bond between two like atoms of a non-metal or metalloid to those atoms.", "The values leave out spin–orbit coupling."], "caution": "The crystal's structure or ground state is in some doubt; see the notes after the results.", "structure": {"cell": {"a": 12.564, "b": 7.727, "c": 7.955, "beta": 128.16}, "sites": [["Tl", "4i", 0.2494, 0, 0.7154], ["Pt", "2a", 0, 0, 0], ["I", "8j", 0.0309, 0.2434, 0.7937], ["Br", "4i", 0.2483, 0, 0.2939]], "relaxed_in": "r²SCAN+rVV10", "starting_structure": "a calculated one from the Alexandria database"}, "values": {"mean_charges_e": {"Tl": 0.67, "Pt": 0.31, "I": -0.22, "Br": -0.38}, "mean_basin_volumes_Å3": {"Tl": 31.6, "Pt": 17.5, "I": 39.6, "Br": 32.2}}, "ground_state": {"method": "r²SCAN+rVV10", "program": "our DFT code", "energy_above_hull_meV_per_atom": 6, "magnetic_order": "none"}, "notes_on_the_results": {"notes": ["The remaining notes are on the crystal's structure and ground state.", "In our tests on compounds of Rh, Ir, Pd, Pt or Au with oxygen or a halogen, so narrow a gap in r²SCAN+rVV10 was typically 45 to 65% narrower than HSE06's, which may itself be too wide."]}, "run_times": {"this_property": ["Our DFT code, r²SCAN+rVV10 single point with Bader charges (9 atoms, 5×5×5 k-mesh): 51 s on 4 vCPUs (Intel Xeon)."]}}